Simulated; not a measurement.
{"formula": "Tb2Co3Si5", "space_group": "Ibam", "property": "magnetic ground state among collinear orders", "method": {"name": "r²SCAN", "program": "our DFT code", "known_error": "On metals of V to Ni other than oxides and halides in our tests, it told rightly whether a magnet has a net moment or is an antiferromagnet in 82 of 96, made strong magnets' net moments 14% too large on average, and gave moments to 13 of 22 that have no magnetic order. Its competing phases and elements may have used any of our builds. Put on one zero, their energies agreed within 0.13 meV per atom in nine of ten, but about one magnetic run in fifty ended in another state."}, "notes": ["The moments are spins alone, and a site's is that within a sphere whose radius is about 0.4 of its atom's shortest bond.", "A label such as Co1 counts that element's sites, in the structure's order.", "Moments that are too large can reverse the polarisation's sign, as they do in iron.", "Tb is calculated as trivalent, with its 4f electrons held in the core, so their moment and levels are left out. Its PAW file is pslibrary's, regenerated with an added f projector that was set by agreement with VASP.", "In our tests r²SCAN made most magnetic metals' net moments too large, a few by over half. A weak moment can be several times too large, and even a large one may not be real."], "caution": "Some of these results are doubtful; see the notes after them.", "structure": {"cell": {"a": 9.458, "b": 11.229, "c": 5.541}, "sites": [["Tb", "8j", 0.2346, 0.3667, 0], ["Co", "4a", 0, 0, 0.25], ["Co", "8j", 0.1092, 0.6375, 0], ["Si", "4b", 0.5, 0, 0.25], ["Si", "8g", 0, 0.2289, 0.25], ["Si", "8j", 0.1559, 0.101, 0]], "relaxed_in": "r²SCAN", "starting_structure": "a calculated one from the Materials Project"}, "values": {"magnetic_order_without_4f_moments": "ferromagnetic", "kind_of_order_is_decided_in_this_method": true, "net_moment_without_4f_moments_μB_per_formula_unit": 0.62, "magnetisation_without_4f_moments_T": 0.049, "site_moments_without_4f_moments_μB": {"Co1": 0.65, "Co2": 0.04}, "spin_polarisation_at_fermi_level_percent_without_4f_moments": -8, "list_of_orders": [{"order": "parallel spins", "energy_meV_per_magnetic_atom": 0}, {"order": "spins opposed in none of the Co1–Co1 pairs at 2.77 Å and half at 7.34 Å", "energy_meV_per_magnetic_atom": 4.5}, {"order": "spins opposed in none of the Co1–Co1 pairs at 2.77 Å and all at 7.34 Å", "energy_meV_per_magnetic_atom": 11.3}, {"order": "spins opposed in half of the Co1–Co1 pairs at 2.77 Å and none at 7.34 Å", "energy_meV_per_magnetic_atom": 31}, {"order": "spins opposed in all of the Co1–Co1 pairs at 2.77 Å and half at 7.34 Å (0.2 μB on Co)", "energy_meV_per_magnetic_atom": 42}]}, "ground_state": {"method": "r²SCAN", "program": "our DFT code", "energy_above_hull_meV_per_atom": 0}, "notes_on_the_results": {"notes": ["By their coarse meshes of k-points, the list's energies can be several meV off.", "The polarisation is averaged over about 0.1 eV, and is negative since it favours the minority spin.", "This is the lowest state found from nine collinear starts. The list's distances and energies, per magnetic atom, are from rougher runs with fewer k-points, on the structure relaxed from parallel spins. With the full k-points, and relaxed only where that promised a gain, the best other state lies 6.1 meV per magnetic atom higher. The list leaves out further states, from +35 up. The atoms that count as magnetic here are 1/3 of the Co."]}}